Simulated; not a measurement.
{"formula": "Ce2Ir4GeSi3", "space_group": "P-4m2", "property": "Mössbauer parameters", "of": {"nucleus": "193Ir"}, "method": {"name": "r²SCAN", "program": "dft", "known_error": "These runs use the DFT code's usual PAW data, as the ground state did."}, "notes": ["The hyperfine field rests on the calculated magnetic order, leaves out its orbital and dipolar parts, which can be as large, and isn't given as a value. It has hardly been tested at this nucleus, and may be several times off.", "Spin–orbit coupling is left out, which can move the gradients at and beside Ce and Ir. In our tests it moved some heavy elements' by next to nothing, and Bi's in Bi₂Se₃ by over half.", "The gradients are those of the magnetic state, whose order, uneven filling of the orbitals or slight distortion can give a site a gradient or an asymmetry that the structure's symmetry forbids.", "The remaining notes are on the crystal's structure and ground state.", "r²SCAN leaves the 4f electron of trivalent Ce at the Fermi level, which can make an insulator a metal. A partly filled 4f shell has several states in r²SCAN, and a calculation can end in one that is up to 0.1 eV per atom above the lowest.", "r²SCAN can give a metal moments that are too large, or that the real one lacks, and can choose the wrong order."], "caution": "Some of these results are doubtful; see the notes after them.", "values": {"sites": {"Ir1": {"isomer_shift_mm_per_s": 0.03, "quadrupole_splitting_mm_per_s": 0.57, "Vzz_1e21_V_per_m2": 3.71, "asymmetry": 0, "Vzz_axis": "along c", "contact_hyperfine_field_T": null}, "Ir2": {"isomer_shift_mm_per_s": 0.03, "quadrupole_splitting_mm_per_s": 0.69, "Vzz_1e21_V_per_m2": 4.49, "asymmetry": 0, "Vzz_axis": "along c", "contact_hyperfine_field_T": null}, "Ir3": {"isomer_shift_mm_per_s": 1.15, "quadrupole_splitting_mm_per_s": -0.73, "Vzz_1e21_V_per_m2": -4.49, "asymmetry": 0.6, "Vzz_axis": "along c (towards a neighbouring Si)", "contact_hyperfine_field_T": null}}, "mean_isomer_shift_mm_per_s": 0.59}, "structure": {"cell": {"a": 4.182, "c": 9.9}, "sites": [["Ce", "2g", 0, 0.5, 0.2551], ["Ir", "1a", 0, 0, 0], ["Ir", "1b", 0.5, 0.5, 0], ["Ir", "2g", 0, 0.5, 0.6317], ["Ge", "1c", 0.5, 0.5, 0.5], ["Si", "1d", 0, 0, 0.5], ["Si", "2g", 0, 0.5, 0.8722]], "relaxed_in": "r²SCAN", "starting_structure": "a calculated one from the Alexandria database"}, "ground_state": {"method": "r²SCAN", "program": "dft", "energy_above_hull_meV_per_atom": 0, "magnetic_order": "antiferromagnetic", "kind_of_order_is_decided_in_this_method": false}, "notes_on_the_results": {"notes": ["The parameters are for atoms at rest. Velocities are for the γ ray of 73 keV. The splitting has the sign of eQVzz, for the ground level's tabulated quadrupole moment Q of +751 mb (Stone, IAEA, INDC(NDS)-0833, 2021). A site's number counts its element's sites in the structure's order.", "At Ir1, a coarser mesh of k-points changes the quadrupole splitting by 0.04 mm/s.", "At Ir1 the calculation gives a contact hyperfine field of size 2.9 T.", "At Ir2 the calculation gives a contact hyperfine field of size 3.0 T.", "At Ir3, a coarser mesh of k-points changes the quadrupole splitting by 0.07 mm/s.", "At Ir3 the calculation gives a contact hyperfine field of size 5.0 T.", "By Löwdin's projections in the DFT code, Ir1's d orbitals hold 8.06 electrons, and dxy + dx²−y² − (dxz + dyz)/2 − dz² is −0.20, with z along the axis of Vzz; Ir2's d orbitals hold 8.06 electrons, and dxy + dx²−y² − (dxz + dyz)/2 − dz² is −0.20, with z along the axis of Vzz; Ir3's d orbitals hold 8.08 electrons, and dxy + dx²−y² − (dxz + dyz)/2 − dz² is −0.05, with z along the axis of Vzz. These counts move charge from anions to cations, so they compare only between sites with like neighbours, and to about 0.03 electron. A positive imbalance makes Vzz more positive, but uneven p orbitals, which aren't counted, often outweigh it.", "The isomer shift is against Ir metal, from the density at the nucleus by a straight line that is fitted to the measured shifts of 7 sites. So few sites make the known error itself unsure, and five of them are complex ions, which we calculated in salts of our own choice.", "The remaining notes are on the crystal's structure and ground state.", "The magnetic order is undecided, since the lowest states are too close to rank with confidence."]}, "run_times": {"this_property": ["r²SCAN single point with electric field gradients (20 atoms, 576 k-points, spin-polarised): 2.9 min on 16 vCPUs (Intel Xeon).", "r²SCAN single point with electric field gradients on a coarser k-mesh as a check (20 atoms, 288 k-points, spin-polarised): 4.6 min on 4 vCPUs (Intel Xeon).", "r²SCAN single point (20 atoms, 288 k-points, spin-polarised): 1.9 min on 16 vCPUs (AMD EPYC).", "Together these used 95 vCPU-minutes."]}}